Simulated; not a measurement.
{"formula": "C12H9Br3N2Zn", "space_group": "P-1", "property": "relaxed structure and formation energy", "method": {"name": "r²SCAN+rVV10", "program": "dft", "known_error": "On molecular and organic crystals with hydrogen in our tests, none with a Hubbard U, it put 14 formation energies 0.1 eV per atom below their measured enthalpies, and made volumes 5% too small, on average. Its competing phases and elements may have used any of our builds. Put on one zero, their energies agreed within 0.13 meV per atom in nine of ten, but about one magnetic run in fifty ended in another state."}, "notes": ["The hull is built from a list of measured and predicted phases of these elements, in the same method. Most of those were relaxed by a learned potential and then loosely by DFT, which in a few left the potential's cell as it was.", "The formation energy leaves out zero-point energy, which matters with so much hydrogen.", "The cohesive energy is relative to free atoms, and not to free molecules.", "An organic compound can lie far above the hull and still keep, since its bonds change only over high barriers.", "The groups are judged by their atoms' distances, and leave out bonds to metals.", "A label such as N1 counts that element's sites, in the structure's order.", "The formation energy is relative to N₂ molecules, H₂ molecules, hcp Zn, graphite and solid Br₂.", "Our list of phases has no other structure of this formula, so none was compared.", "In a crystal of molecules, the gap in r²SCAN+rVV10 was typically 35 to 45% narrower than by G₀W₀ in our tests."], "values": {"formation_energy_eV_per_atom": -0.099, "energy_above_hull_meV_per_atom": 248, "cohesive_energy_eV_per_atom": 4.89, "band_gap_eV": 2.07, "gap_is_direct": false, "least_direct_gap_eV": 2.1, "density_g_per_cm3": 2.37, "volume_Å3_per_atom": 12.63, "magnetic_order": "none", "covalent_groups_of_non_metals_per_formula_unit": {"C12H9BrN2": 1}, "dimensions_of_bonding": 0, "is_polar": false, "nearest_neighbours_Å": {"H–C": 1.08, "N–C": 1.29, "C–C": 1.38, "C–Br": 1.9, "N–Zn": 2.04, "Zn–Br": 2.33}, "neighbours": {"N1 and N2": "2 C at 1.29 to 1.40 Å (119 to 122° apart) and 1 Zn at 2.04 to 2.07 Å", "H1, H2, H3, H4, H5, H6, H7, H8 and H9": "1 C at 1.08 to 1.09 Å", "Zn": "2 N at 2.04 and 2.07 Å (81° apart) and 2 Br at 2.33 and 2.36 Å [ZnN₂Br₂, with angles of 81 to 122°]", "C1, C3, C4, C7, C9, C10 and C11": "1 H at 1.08 to 1.09 Å and 2 C at 1.38 to 1.40 Å (C–C–C 119 to 120°)", "C2 and C6": "1 H at 1.08 to 1.09 Å, 1 N at 1.29 to 1.33 Å and 1 C at 1.39 to 1.45 Å (N–C–C 119 to 122°)", "C5 and C8": "1 N at 1.35 to 1.40 Å and 2 C at 1.39 to 1.45 Å", "C12": "2 C at 1.39 Å (121° apart) and 1 Br at 1.90 Å", "Br1 and Br2": "1 Zn at 2.33 to 2.36 Å", "Br3": "1 C at 1.90 Å"}, "lowest_mixture_of_other_formulas": [{"formula": "C", "share_of_atoms": 0.426}, {"formula": "NH4Br", "space_group": "P-43m", "share_of_atoms": 0.222, "formation_energy_eV_per_atom": -0.6, "structure_is_from": "the Materials Project"}, {"formula": "Zn(NH3)2Br2", "space_group": "Pnma", "share_of_atoms": 0.204, "formation_energy_eV_per_atom": -0.655, "structure_is_by_analogy": true}, {"formula": "CH4", "space_group": "I-43m", "share_of_atoms": 0.093, "formation_energy_eV_per_atom": -0.258, "structure_is_from": "the Materials Project"}, {"formula": "ZnBr2", "space_group": "I4_1/acd", "share_of_atoms": 0.056, "formation_energy_eV_per_atom": -1.011, "structure_is_from": "the Materials Project"}], "energy_above_that_mixture_meV_per_atom": 248}, "structure": {"cell": {"a": 7.6, "b": 8.677, "c": 10.874, "alpha": 88.53, "beta": 72.29, "gamma": 87.12}, "sites": [["N", "2i", 0.0494, 0.0209, 0.2396], ["N", "2i", 0.2503, 0.9415, -0.0003], ["H", "2i", 0.0285, 0.4383, 0.3582], ["H", "2i", 0.1361, 0.0329, 0.5859], ["H", "2i", 0.1606, 0.7644, 0.4999], ["H", "2i", 0.2306, 0.3658, 0.1398], ["H", "2i", 0.2626, 0.6554, 0.926], ["H", "2i", 0.3565, 0.1622, 0.9751], ["H", "2i", 0.3998, -0.007, 0.4223], ["H", "2i", 0.4385, 0.1106, 0.7889], ["H", "2i", 0.4237, 0.5522, 0.71], ["Zn", "2i", 0.105, 0.8091, 0.155], ["C", "2i", 0.034, 0.3207, 0.3256], ["C", "2i", 0.0582, 0.9406, 0.6429], ["C", "2i", 0.0707, 0.7914, 0.5961], ["C", "2i", 0.1479, 0.2808, 0.2035], ["C", "2i", 0.152, 0.1296, 0.1633], ["C", "2i", 0.2644, 0.0799, 0.0357], ["C", "2i", 0.3388, 0.7322, 0.8501], ["C", "2i", 0.3446, 0.8889, 0.8749], ["C", "2i", 0.4376, 0.9877, 0.775], ["C", "2i", 0.4289, 0.6735, 0.7286], ["C", "2i", 0.4708, 0.0708, 0.3459], ["C", "2i", 0.4742, 0.2276, 0.3679], ["Br", "2i", 0.1274, 0.3452, 0.8637], ["Br", "2i", 0.319, 0.6671, 0.2358], ["Br", "2i", 0.3471, 0.3045, 0.5347]], "relaxed_in": "r²SCAN+rVV10", "before_relaxation": {"source": "a measured one from the Crystallography Open Database", "space_group": "P-1", "cell": {"a": 7.751, "b": 8.741, "c": 10.985, "alpha": 89.97, "beta": 72.18, "gamma": 88.67}, "sites": [["N", "2i", 0.0509, 0.018, 0.2411], ["N", "2i", 0.2495, 0.9383, 0.002], ["H", "2i", 0.0181, 0.4212, 0.353], ["H", "2i", 0.1248, 0.0164, 0.5907], ["H", "2i", 0.149, 0.7661, 0.517], ["H", "2i", 0.2116, 0.3522, 0.1505], ["H", "2i", 0.2829, 0.6644, 0.916], ["H", "2i", 0.3369, 0.1452, 0.9824], ["H", "2i", 0.4142, 0.0071, 0.4069], ["H", "2i", 0.4309, 0.0884, 0.7941], ["H", "2i", 0.4336, 0.5666, 0.7125], ["Zn", "2i", 0.1072, 0.8044, 0.1567], ["C", "2i", 0.027, 0.3201, 0.3248], ["C", "2i", 0.0572, 0.9416, 0.6433], ["C", "2i", 0.0725, 0.7909, 0.5982], ["C", "2i", 0.1414, 0.2794, 0.2039], ["C", "2i", 0.1485, 0.1285, 0.165], ["C", "2i", 0.2597, 0.0777, 0.0374], ["C", "2i", 0.3446, 0.7298, 0.8514], ["C", "2i", 0.3461, 0.8856, 0.8766], ["C", "2i", 0.4339, 0.9837, 0.7784], ["C", "2i", 0.4348, 0.6706, 0.7296], ["C", "2i", 0.4745, 0.0729, 0.342], ["C", "2i", 0.4736, 0.2292, 0.3652], ["Br", "2i", 0.1295, 0.3437, 0.8624], ["Br", "2i", 0.3162, 0.6701, 0.2357], ["Br", "2i", 0.3495, 0.3047, 0.5317]]}}, "measured": ["Measured at 100 K: a = 7.751 Å, b = 8.741 Å, c = 10.985 Å, α = 89.97°, β = 72.18° and γ = 88.67° (Khalaj et al., Acta Crystallographica E, 2009; COD 2222786). The relaxed volume is 3.7% smaller. In the measured cell, the relaxed fractional coordinates put every atom but H within 0.06 Å of its measured place, and every H within 0.22 Å. A measured place of H is often rough, above all where it was found with X-rays, which hardly see H and put it too near the atom that it is bonded to."], "notes_on_the_results": {"notes": ["DFT reaches this structure both by itself and after a learned potential has taken the relaxation's first steps. No distortion of lower symmetry was looked for, except any that an order of spins or orbitals brings, so the crystal may be unstable against one.", "The strongest bonds, judged by their lengths, form separate ZnC₁₂N₂H₉Br₃ groups, and the shortest contact between those is H–H at 2.26 Å. Between atoms other than H it is C–Br at 3.26 Å.", "No moments survive from a start with parallel spins.", "The band gap is indirect, from the zone-boundary point k = (0.5, 0.5, 0.5) to the zone-boundary point k = (0.5, 0, 0.5). The least direct gap lies at the zone-boundary point k = (0.5, 0, 0.5). Here k is in the reciprocal axes of the conventional cell."]}, "run_times": {"relaxation_and_ground_state": ["The learned potential PET-MAD, first guess at the structure, which DFT may not use (54 atoms): 45 s on 4 vCPUs (AMD EPYC).", "r²SCAN+rVV10 single point, 2 runs (54 atoms, 18 k-points, spin-polarised): 15 to 21 s each on 16 vCPUs.", "r²SCAN+rVV10 relaxation, 5 runs (54 atoms): from 15 s (18 k-points, 2 steps) to 58 s (18 k-points, 12 steps) on 16 vCPUs (AMD EPYC), summing to 2.5 min.", "r²SCAN+rVV10 single point with band energies, 3 runs (54 atoms, 18 k-points): from 10 s (bands at 15 k-points) to 37 s (bands at 96 k-points) on 16 vCPUs (AMD EPYC), summing to 64 s.", "Together these used 69 vCPU-minutes."]}}